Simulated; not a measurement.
{"formula": "Zr3Cu4Ga4", "space_group": "Immm", "property": "optical response and colour of a metal", "method": {"name": "r²SCAN", "program": "dft", "known_error": "In our tests on 21 metals, its reflectance near 633 nm missed the measured one by 4 percentage points in the median, but by 19 to 28 in copper, TiN and AuAl₂, and in an earlier test by 38 in VN."}, "notes": ["The spectrum is that of independent particles, without local fields or spin–orbit coupling. The free electrons' damping isn't calculated, but taken as 0.1 eV. The transitions between bands are smeared by 0.1 eV, and their lifetimes, which would smooth peaks and dips, are left out.", "A reflectance is a flat surface's at normal incidence, and the colour is that of its mirror reflection in daylight. They and ε are means over polarisations. The film is free-standing and has that mean ε, and the sunlight is AM1.5G. The sphere is far smaller than the wavelength, and a value for a range is a mean over photon energy.", "r²SCAN puts the filled d bands of Cu too high, so any transitions from them begin too low, in a true metal by some tenths of an eV.", "The lowest plasmon is taken as the first energy at which ε₁ rises through zero with an ε₂ under 2, or under 5 if that zero is sharp. The strongest peak of energy loss can lie far higher. Over 8 eV ε₁ often grazes zero, so the plasmon can be many eV wide, and another zero could have counted. Its energy hasn't been tested against measurement."], "values": {"unscreened_plasma_energy_of_free_electrons_eV": 3.28, "least_unscreened_plasma_energy_over_polarisations_eV": 3.0, "polarisation_of_plasmon_and_onset": "along a", "lowest_plasmon_eV": 15.53, "interband_onset_eV": null, "reflectance_percent": {"450 nm": 46, "550 nm": 52, "633 nm": 52, "650 nm": 53}, "permittivity_at_633_nm": {"ε1": 1.5, "ε2": 20}, "interband_ε2": {"0.5 eV": 41, "0.75 eV": 45, "1 eV": 39, "1.25 eV": 31, "1.5 eV": 22, "2 eV": 20, "3 eV": 11, "5 eV": 12}, "colour_CIELAB": {"L*": 77, "a*": -3, "b*": 6, "C*": 7}, "sunlight_absorbed_by_an_opaque_piece_percent": 45, "daylight_through_a_10_nm_film_percent": 24, "width_of_hyperbolic_range_eV": 0.0, "absorption_of_a_small_sphere_in_water_um2_per_um3": {"400 to 700 nm": 16, "700 to 1350 nm": 5.2}, "mean_interband_ε2_from_800_to_2500_nm": 37}, "structure": {"cell": {"a": 4.05, "b": 6.421, "c": 13.347}, "sites": [["Zr", "2a", 0, 0, 0], ["Zr", "4j", 0.5, 0, 0.3743], ["Cu", "8l", 0, 0.3058, 0.3268], ["Ga", "4h", 0, 0.1965, 0.5], ["Ga", "4i", 0, 0, 0.2147]], "relaxed_in": "r²SCAN", "starting_structure": "a calculated one, made by putting other elements into a structure from the Materials Project or the Crystallography Open Database and relaxing it with the learned potential PET-OMat"}, "ground_state": {"method": "r²SCAN", "program": "dft", "energy_above_hull_meV_per_atom": 0, "magnetic_order": "none"}, "notes_on_the_results": {"notes": ["The free electrons' plasma energy is 3.28 eV (3.7 along a, 3.1 along b and 3.0 along c). The plasmon is given for light polarised along a, where the crystal conducts best. That polarisation's ε₁ first rises through zero at 0.56 eV, but with an ε₂ of 45 that is too damped to count as a plasmon. The lowest zero that is sharp, or has little loss, is the plasmon at 15.53 eV.", "Up to 8 eV, the mean ε₂ of the transitions between bands has a local peak of 49 at 0.6 eV. For light polarised along a, the ε₂ of the transitions between bands is already over 1 at 0.3 eV, the lowest energy that is looked at, so no onset is given. A clear window, in which it stays under 1 just above the plasmon, is looked for only where the plasmon lies under 5 eV.", "At 633 nm, by axis, ε is −0.11 + 18i along a, 2.6 + 16i along b and 2.0 + 28i along c. Depending on the polarisation, it reflects 52% along a, 47% along b and 58% along c, a contrast of 11 points.", "The absorption of a small sphere of it in water has no strong, clear peak between 0.5 and 5 eV, but rises to 42 μm² per μm³ by 5 eV. The sphere's plasmon needs ε₁ near −3.5 and a small ε₂.", "From 1.92 eV to 3.29 eV, ε₁ is negative for one polarisation and positive for another, and that is the widest of several such stretches. But to count as hyperbolic it has to be larger in size than ε₂ in both, and no such range is 0.05 eV wide. Within that stretch it comes nearest at 2.27 eV, where ε is 0.88 + 14i along a, 6.0 + 20i along b and −6.0 + 20i along c."]}, "run_times": {"this_property": ["r²SCAN single point with independent-particle optics (11 atoms, 432 k-points, 151 bands, k·p interpolation between the k-points): 2.9 min on 4 vCPUs (AMD EPYC)."]}}